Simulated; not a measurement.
{"formula": "TeO2", "space_group": "P4_12_12", "property": "a dopant's or impurity's charge states, levels and formation energy", "of": {"defect": "Zr on Te's site"}, "series": ["Guests on Te's site in TeO2 (P4_12_12)", "Zr on Te's site in different crystals"], "results": {"r²SCAN": {"method": {"name": "r²SCAN supercell at one k-point, searched from several starting structures in PBEsol, corrected for its size, and set against HSE06's band edges", "program": "VASP 6.6.1 for the supercells and the alignment of the band edges, and our DFT code for the host's permittivities, gap in HSE06 and competing phases, with our own scripts for the search, the relaxations and the size correction", "known_error": "As it's run here, against 33 measured levels of 4d and 5d metals on a site (21 in Si or Ge), this method was 0.18 eV off on average, or 14% of the gap (35% at worst), and mostly too high, where guessing mid-gap is 26% off. Any that it didn't find in the gap (5) count as at its edge. That passed our mark. The tests of the method as it's run here weren't blind: the calculation, and our rules for which values count, were refined after results on those cases had been seen, though nothing was fitted to them. Formation energies were checked only for 8 interstitial 3d metals in Si, and were 0.43 eV (16%) from measured ones on average, and mostly too low.", "formation_energies": "They are VASP's, and aren't shifted to our DFT code's, since no repeat in that code gave one. Only one of the host's elements is set by our DFT code's formation energy of the host. VASP's PAW files here are lighter, and on 247 binary compounds such files' formation energies differed from our DFT code's by 2% on average, but by up to 0.6 eV an ion in oxides."}, "values": {"stable_charges": null, "transition_levels": null, "formation_energy_with_fermi_level_at_valence_band_top_eV": null, "formation_energy_with_fermi_level_in_mid_gap_eV": null}}, "HSE06": {"method": {"name": "HSE06 supercell at one k-point, with the atoms relaxed from where r²SCAN left them after a search in PBEsol, and also from where the other hybrid did, and corrected for its size", "program": "Our DFT code, after the semilocal runs in VASP 6.6.1, with our own scripts for the search, the relaxations and the size correction", "known_error": "As it's run here, against 33 measured levels of 4d and 5d metals on a site (21 in Si or Ge), this method was 0.12 eV off on average, or 10% of the gap (32% at worst), and mostly too high, where guessing mid-gap is 26% off. Any that it didn't find in the gap (6) count as at its edge. That passed our mark. The tests of the method as it's run here weren't blind: the calculation, and our rules for which values count, were refined after results on those cases had been seen, though nothing was fitted to them."}, "values": {"stable_charges": null, "transition_levels": null}}, "DD-RSH-CAM": {"method": {"name": "DD-RSH-CAM supercell at one k-point, with the atoms relaxed from where r²SCAN left them after a search in PBEsol, and corrected for its size", "program": "Our DFT code, after the semilocal runs in VASP 6.6.1, with our own scripts for the search, the relaxations and the size correction", "known_error": "As it's run here, against 31 measured levels of 4d and 5d metals on a site (21 in Si or Ge), this method was 0.17 eV off on average, or 13% of the gap (32% at worst), and mostly too high, where guessing mid-gap is 25% off. Any that it didn't find in the gap (6) count as at its edge. That passed our mark. It gave no value for 2 more. The tests of the method as it's run here weren't blind: the calculation, and our rules for which values count, were refined after results on those cases had been seen, though nothing was fitted to them."}, "values": {"stable_charges": null, "transition_levels": null}}}, "explaining_quantities": {"about": "These are for the first supercell, and the charges that came out stable, except those whose energy is only an estimate. Each functional relaxes from the last one's structure, and stops once it's predicted to gain under 8 meV more (16 in r²SCAN, after its first step), so distances may be a few hundredths of an Å off its own minimum, or still the last one's. One k-point can split bonds that should be equal, by as much as 6% for a soft centre in a narrow gap, and so a splitting of that size doesn't show a real distortion. A guest's move off its site may be false too. Orbitals are Kohn–Sham ones at the supercell's one k-point, which misses the band edges, and count from that functional's own valence-band top with no correction for the cell's charge, so they aren't transition levels. The nearest atoms needn't all be bonded.", "host_band_edges_on_r²SCAN's_structure_with_the_mean_potentials_aligned": {"r²SCAN": {"valence_band_top_eV": 0.0, "conduction_band_bottom_eV": 3.41}, "HSE06": {"valence_band_top_eV": -0.56, "conduction_band_bottom_eV": 3.61}}, "r²SCAN": {"moments_and_shares": "within VASP's atomic spheres", "nearest_atoms_of_the_replaced_atom_Å": {"O": [1.88, 1.88, 2.12, 2.12]}, "by_charge": {"+3": {"is_settled": false, "nearest_atoms_Å": {"O": [2.07, 2.07, 2.21, 2.21, 2.24, 2.24, 2.49, 2.51]}, "guest_off_its_site_Å": 0.9, "largest_move_of_a_host_atom_Å": 0.82, "the_cell's_moment_μB": 1, "moment_on_the_guest_μB": -0.02, "highest_filled_orbital": {"eV": 0.13, "percent_on_the_guest": 1}, "lowest_empty_orbital": {"eV": 1.5, "percent_on_the_guest": 0}}, "0": {"is_settled": false, "nearest_atoms_Å": {"O": [1.94, 1.94, 2.09, 2.09]}, "guest_off_its_site_Å": 0.02, "largest_move_of_a_host_atom_Å": 0.29, "the_cell's_moment_μB": 0, "highest_filled_orbital": {"eV": -0.08, "percent_on_the_guest": 1}, "lowest_empty_orbital": {"eV": 3.57, "percent_on_the_guest": 3}}, "-2": {"is_settled": false, "nearest_atoms_Å": {"O": [1.98, 2.02, 2.03, 2.12, 2.12, 2.41]}, "guest_off_its_site_Å": 0.15, "largest_move_of_a_host_atom_Å": 1.33, "the_cell's_moment_μB": 0, "highest_filled_orbital": {"eV": 1.38, "percent_on_the_guest": 1}, "lowest_empty_orbital": {"eV": 3.38, "percent_on_the_guest": 1}}}}, "HSE06": {"moments_and_shares": "Hirshfeld's and Voronoi's, in our DFT code", "nearest_atoms_of_the_replaced_atom_Å": {"O": [1.87, 1.87, 2.11, 2.11]}, "by_charge": {"+4": {"is_settled": false, "nearest_atoms_Å": {"O": [2.07, 2.07, 2.21, 2.21, 2.21, 2.21, 2.46, 2.5]}, "largest_move_of_a_host_atom_Å": 0.82, "the_cell's_moment_μB": 2, "moment_on_the_guest_μB": 0.0, "highest_filled_orbital": {"eV": 0.19, "percent_on_the_guest": 0}, "lowest_empty_orbital": {"eV": 1.18, "percent_on_the_guest": 0}}, "+3": {"is_settled": false, "nearest_atoms_Å": {"O": [2.06, 2.06, 2.2, 2.2, 2.21, 2.21, 2.49, 2.51]}, "guest_off_its_site_Å": 0.91, "largest_move_of_a_host_atom_Å": 0.82, "the_cell's_moment_μB": 1, "moment_on_the_guest_μB": 0.0, "highest_filled_orbital": {"eV": 0.12, "percent_on_the_guest": 0}, "lowest_empty_orbital": {"eV": 2.85, "percent_on_the_guest": 1}}, "0": {"is_settled": false, "nearest_atoms_Å": {"O": [1.92, 1.92, 2.07, 2.07]}, "guest_off_its_site_Å": 0.01, "largest_move_of_a_host_atom_Å": 0.3, "the_cell's_moment_μB": 0, "highest_filled_orbital": {"eV": -0.14, "percent_on_the_guest": 1}, "lowest_empty_orbital": {"eV": 4.4, "percent_on_the_guest": 2}}, "-2": {"is_settled": false, "nearest_atoms_Å": {"O": [1.98, 2.01, 2.01, 2.1, 2.11, 2.39]}, "guest_off_its_site_Å": 0.16, "largest_move_of_a_host_atom_Å": 1.37, "the_cell's_moment_μB": 0, "highest_filled_orbital": {"eV": 1.46, "percent_on_the_guest": 0}, "lowest_empty_orbital": {"eV": 4.18, "percent_on_the_guest": 1}}}}, "DD-RSH-CAM": {"moments_and_shares": "Hirshfeld's and Voronoi's, in our DFT code", "nearest_atoms_of_the_replaced_atom_Å": {"O": [1.85, 1.85, 2.09, 2.09]}, "by_charge": {"+4": {"is_settled": false, "nearest_atoms_Å": {"O": [2.05, 2.05, 2.18, 2.19, 2.21, 2.21, 2.44, 2.48]}, "guest_off_its_site_Å": 0.94, "largest_move_of_a_host_atom_Å": 0.81, "the_cell's_moment_μB": 2, "moment_on_the_guest_μB": -0.01, "highest_filled_orbital": {"eV": 0.16, "percent_on_the_guest": 0}, "lowest_empty_orbital": {"eV": 2.08, "percent_on_the_guest": 0}}, "+3": {"is_settled": false, "nearest_atoms_Å": {"O": [2.05, 2.06, 2.18, 2.18, 2.2, 2.2, 2.49, 2.51]}, "guest_off_its_site_Å": 0.94, "largest_move_of_a_host_atom_Å": 0.81, "the_cell's_moment_μB": 1, "moment_on_the_guest_μB": -0.01, "highest_filled_orbital": {"eV": 0.06, "percent_on_the_guest": 0}, "lowest_empty_orbital": {"eV": 4.22, "percent_on_the_guest": 2}}, "0": {"is_settled": false, "nearest_atoms_Å": {"O": [1.91, 1.91, 2.06, 2.06]}, "guest_off_its_site_Å": 0.0, "largest_move_of_a_host_atom_Å": 0.3, "the_cell's_moment_μB": 0, "highest_filled_orbital": {"eV": -0.18, "percent_on_the_guest": 0}, "lowest_empty_orbital": {"eV": 5.21, "percent_on_the_guest": 2}}, "-2": {"is_settled": false, "nearest_atoms_Å": {"O": [1.99, 2.0, 2.01, 2.09, 2.1, 2.28]}, "guest_off_its_site_Å": 0.23, "largest_move_of_a_host_atom_Å": 1.47, "the_cell's_moment_μB": 0, "highest_filled_orbital": {"eV": 1.42, "percent_on_the_guest": 0}, "lowest_empty_orbital": {"eV": 4.97, "percent_on_the_guest": 1}}}}}, "structure": {"host": {"relaxed_in": "r²SCAN", "relaxed_by": "our DFT code", "cell": {"a": 4.844, "c": 7.703}, "sites": [["Te", "4a", 0.0299, 0.0299, 0], ["O", "8b", 0.1388, 0.2619, 0.1841]], "starting_structure": "a measured one from the Crystallography Open Database"}, "defect_in_r²SCAN": {"supercell_vectors_Å": [[-9.689, 0.0, 0.0], [0.0, -9.689, 0.0], [-4.844, -4.844, 7.703]], "the_16_nearest_atoms_from_the_guest_by_charge_Å": {"+3, not settled": [["O", 1.81, -0.83, 0.58], ["O", -0.83, 1.81, -0.58], ["O", -0.08, -0.52, -2.15], ["O", -0.52, -0.08, 2.15], ["O", 1.67, 1.36, -0.62], ["O", 1.35, 1.68, 0.62], ["O", -0.63, -2.37, -0.43], ["O", -2.39, -0.62, 0.43], ["Te", -1.88, -2.12, -1.87], ["Te", -2.13, -1.88, 1.88], ["O", 1.16, -3.22, 1.54], ["O", -3.23, 1.16, -1.54], ["Te", 2.68, -1.82, 1.92], ["Te", -1.82, 2.68, -1.92], ["Te", 0.44, 0.37, 3.72], ["Te", 0.37, 0.45, -3.72]], "0, not settled": [["O", 1.16, 0.64, -1.42], ["O", 0.64, 1.16, 1.42], ["O", 1.43, -1.43, 0.53], ["O", -1.43, 1.43, -0.53], ["O", -0.77, -1.24, -2.2], ["O", -1.25, -0.77, 2.21], ["O", -1.28, -3.19, -0.44], ["O", -3.2, -1.28, 0.44], ["Te", 2.11, 2.4, 1.96], ["Te", 2.4, 2.11, -1.95], ["Te", -0.29, -0.22, -3.76], ["Te", 2.12, -2.48, 1.92], ["Te", -2.48, 2.12, -1.91], ["Te", -0.23, -0.29, 3.77], ["O", 3.56, 1.61, -0.54], ["O", 1.61, 3.56, 0.55]], "-2, not settled": [["O", 0.64, 1.21, 1.44], ["O", 1.29, 0.7, -1.39], ["O", -1.44, -0.66, 1.26], ["O", 1.46, -1.38, 0.65], ["O", -1.3, 1.6, -0.5], ["O", -0.71, -1.11, -2.02], ["O", -1.28, -3.19, -0.32], ["Te", -0.26, -0.16, -3.63], ["Te", 2.05, 2.35, 2.07], ["Te", -2.44, 2.22, -1.82], ["Te", 2.49, 2.2, -1.78], ["Te", -2.54, -2.13, 1.9], ["Te", 2.12, -2.43, 2.05], ["O", -1.9, 1.09, -3.24], ["O", 3.53, 1.69, -0.26], ["O", 1.61, 3.61, 0.69]]}}}, "notes": {"on all the methods": ["Charges from +4 to −2 were calculated, in a supercell of 48 atoms whose images lie 9.7 Å apart. There, at one mean-value k-point, away from Γ, VASP relaxed 28 defect structures with PBEsol, and then, with r²SCAN, the best at each charge that the defect held. A relaxation stops, often at its first step in the second functional, once it is predicted to gain under 4 meV more in the first or 8 meV in the second (16 after its first step), and that gain is counted. One that runs out of steps may have up to 50 meV left. The size correction (after Kumagai and Oba) uses a static permittivity of 19 to 24 by axis.", "An electron that might trap itself beside it wasn't sought.", "Only the nearest neighbours are listed, so longer bonds may be left out.", "Every value leaves out spin–orbit coupling, which in r²SCAN narrows the host's gap by 0.09 eV (3%).", "The host was relaxed with its symmetry kept. On a coarser k-mesh that both codes took, VASP's gap with the supercell's PAW files differs from our DFT code's in HSE06 by +0.014 eV (+0.3%), and in DD-RSH-CAM by −0.061 eV (−1.2%). The conduction-band bottom is set by our DFT code's gap, so depths below it from VASP's cells would change by as much against VASP's own.", "DD-RSH-CAM's share of exact exchange comes from the electronic permittivity in r²SCAN, and wasn't made self-consistent. Fitted to the screening in the random-phase approximation on r²SCAN's bands, its inverse range is 1.34 Å⁻¹.", "The search can miss a lower structure. In the quickest 59 settled defects of a random sample, twelve further random starting structures at each charge that they held lowered the least energy at some Fermi level by over 0.1 eV in 8, in r²SCAN's first supercell, and by up to 1.3 eV (26% of that gap). This record's search had no such random structures.", "To scale any error here, 0.1 eV is 2.4% of this crystal's gap in HSE06. The tests and other runs of ours that the methods' notes cite mostly used earlier builds of the programs."], "on r²SCAN": ["The band edges are HSE06's, by our DFT code, 4.2 eV apart, with the top placed by VASP. Aligned by the mean electrostatic potential, HSE06's valence-band top lies 0.56 eV below r²SCAN's, and its conduction-band bottom 0.20 eV above r²SCAN's, whose gap is 3.41 eV with the supercell's settings. Unless it is said below, a deep level stays put while those edges move, so its depth changes by that edge's shift.", "The defect's levels aren't settled, since at a charge of +4 a rearrangement reached the far half of the cell. Started from the same rearrangement, the perfect supercell gains nothing that matters in PBEsol, so the rearrangement is the defect's own, and reaches too far for this cell.", "The study goes on without counting those runs of the defect, so none of the numbers below is settled. As the Fermi level rises through the gap, the defect's charge goes from +3 to 0, then −2. (+3/0) isn't settled: at a charge of +1, its electron might trap itself in so polar a crystal, and no distortion that would trap it was calculated. The charge of 0 may not be stable at all, since the state at a charge of +1 may lie lower. (0/−2) lies 2.88 eV above the valence-band top and 1.29 eV below the conduction-band bottom. It takes more than one electron at once (negative U), and there the charge −1 lies 0.26 eV higher.", "At a charge of 0, it has 4 O at 1.94 to 2.09 Å, where Te had 4 O at 1.88 to 2.13 Å. At a charge of −2, it has 6 O at 1.98 to 2.41 Å, where Te had 4 O at 1.88 to 2.13 Å, and one O atom has moved 1.3 Å towards the defect's site. At a charge of +3, with one unpaired electron and 93% of the atoms' spin on two O, it has 8 O at 2.07 to 2.51 Å, where Te had 4 O at 1.88 to 2.13 Å, and lies 0.9 Å off the site, and 2 O atoms have moved 0.8 Å off their sites, and two O have formed a bond of 1.32 Å.", "Formation energy, not settled: 1.52 eV with the Fermi level in mid-gap (−0.86 eV at the valence-band top and −1.05 eV at the conduction-band bottom), under the conditions of growth that favour the defect most, with chemical potentials, counted from the elements at 0 K, of −8.33 eV for Zr and 0.00 eV for Te, in equilibrium with solid ZrTe₃O₈ from the Materials Project. Where the energy is below zero, the defect would form until it had moved the Fermi level.", "At a charge of −2 the defect can capture a hole from the valence-band top, which frees 2.62 eV. Its luminescence isn't settled, since its levels aren't, so these numbers are only for information. The atoms then move, by 4.9 amu^½ Å in mass-weighted distance, and give 0.85 eV to phonons, so the emission peaks at 1.77 eV. Of that relaxation, 0.18 eV is the correction for the cell's size, mostly for the ions' polarisation beyond it. The motion and its forces are only those within the cell. By the forces that set off that motion, the phonons' mean energy is 48 meV, and so the Huang–Rhys factor is 18. That makes the band 0.47 eV wide at half its height in the cold, and 0.56 eV at 300 K. The two states' parabolas cross 0.92 eV up, which is the classical barrier to capture without light. Any error in HSE06's gap passes into these energies. This capture is at the level (−1/−2), 2.62 eV above the valence-band top and 1.54 eV below the conduction-band bottom. That isn't among the levels above, since the state at a charge of −1 misses being stable by 0.26 eV where it comes nearest. In that state, with one unpaired electron and 59% of the atoms' spin on one Te, it has 5 O at 1.97 to 2.12 Å, where Te had 4 O at 1.88 to 2.13 Å, and one O atom has moved 1.1 Å towards the defect's site.", "At a charge of +4 at least one starting structure didn't settle, or moved atoms too far out for this cell, and is left out. Where Zr has a partly filled d or f shell, its levels are less sure, since r²SCAN misplaces such a shell.", "These further numbers aren't settled. Another state at a charge of +4 isn't counted, since a rearrangement reached the far half of the cell. If it is counted, then by r²SCAN's own states, at +4, +3, +2, 0, −1 and −2, (+4/+3) lies 0.04 eV above the valence-band top, and (+3/0) lies 0.79 eV above the valence-band top. At a charge of +1 the search for a trapped hole found one that is bound by 0.53 eV, but only 24% of it lies on its leading atom. The distortion that traps the hole costs 0.78 eV, so that its light would peak at 2.86 eV. With a calculated band mass of 1 free-electron masses, a hydrogen-like model would bind the electron at a charge of +1 by roughly 0.13 eV.", "The chemical potentials rest on energies at 0 K in r²SCAN, by our DFT code, of the elements, the host and any competing phases, each relaxed within its symmetry and searched for lower magnetic states in small cells. Those phases were picked from lists of known and predicted crystals by earlier calculations and learned potentials' estimates, so one may have been missed. Unmeasured cells that seem to be only the host with a little of the guest weren't counted.", "The formation energy depends only on the difference between the two chemical potentials, and other pairs may give the same."], "on HSE06": ["The defect's levels aren't settled, since at a charge of +4 a rearrangement reached the far half of the cell. Started from the same rearrangement, the perfect supercell gains nothing that matters in PBEsol, so the rearrangement is the defect's own, and reaches too far for this cell. The study goes on without counting those runs of the defect, so none of the numbers below is settled.", "Our DFT code then relaxed the perfect cell and eight of the defect's structures in HSE06, on the same lattice. The perfect cell's atoms moved by up to 0.02 Å, which gained 0.09 eV, and the defect's structures were given the same moves beforehand. The valence-band top and the gap of 4.20 eV are HSE06's by our DFT code for the crystal's own cell, whose atoms were relaxed likewise, but on a k-mesh and with its symmetry kept. That widened the gap by 0.03 eV.", "At each structure's end our DFT code searched for a lower electronic state, with the net spin free. The atoms were held in that search, so it can miss a state that is lower only once they have moved. For the states that count it found none more than 0.03 eV lower.", "At a charge of +4 the defect was also relaxed from the structure and spin that it has in DD-RSH-CAM, which gave the state that counts, whose gain on relaxing is from there.", "As the Fermi level rises through the gap, the defect's charge goes from +4 to +3, then 0, then −2. (+4/+3) lies 0.44 eV above the valence-band top and 3.75 eV below the conduction-band bottom. (+3/0) isn't settled: at a charge of +1, its electron might trap itself in so polar a crystal, and no distortion that would trap it was calculated. The charge of 0 may not be stable at all, since the state at a charge of +1 may lie lower. (0/−2) lies 2.79 eV above the valence-band top and 1.41 eV below the conduction-band bottom. It takes more than one electron at once (negative U), and there the charge −1 lies 0.30 eV higher.", "Counting from the valence-band top, the study from r²SCAN's energies, in HSE06's gap of 4.17 eV on r²SCAN's structure, has (+3/0) unsettled at 0.79 eV; (0/−2) at 2.88 eV.", "At a charge of 0, it has 4 O at 1.92 to 2.07 Å, where Te had 4 O at 1.87 to 2.12 Å. At a charge of −2, it has 6 O at 1.98 to 2.39 Å, where Te had 4 O at 1.87 to 2.12 Å, and one O atom has moved 1.4 Å towards the defect's site. At a charge of +3, with one unpaired electron and 96% of the atoms' spin on two O, it has 8 O at 2.06 to 2.51 Å, where Te had 4 O at 1.87 to 2.12 Å, and lies 0.9 Å off the site, and 2 O atoms have moved 0.8 Å towards the defect's site, and two O have formed a bond of 1.29 Å. At a charge of +4, with two unpaired electrons and 62% of the atoms' spin on two O and one Te, it has 8 O at 2.07 to 2.50 Å, where Te had 4 O at 1.87 to 2.12 Å, and lies 0.9 Å off the site, and 2 O atoms have moved 0.8 Å towards the defect's site, and two O have formed a bond of 1.30 Å.", "The defect's own relaxation in HSE06 gained 0.08 eV at +4, 0.03 eV at +3, 0.04 eV at +2, 0.01 eV at 0, 0.04 eV at −1 and 0.04 eV at −2.", "At a charge of −2 the defect can capture a hole from the valence-band top, which frees 2.48 eV. Its luminescence isn't settled, since its levels aren't, so these numbers are only for information. The atoms then move, by 4.9 amu^½ Å in mass-weighted distance, and give 0.89 eV to phonons, so the emission peaks at 1.59 eV. Of that relaxation, 0.20 eV is the correction for the cell's size, mostly for the ions' polarisation beyond it. The motion and its forces are only those within the cell. By the forces that set off that motion, the phonons' mean energy is 50 meV, and so the Huang–Rhys factor is 18. That makes the band 0.50 eV wide at half its height in the cold, and 0.58 eV at 300 K. The two states' parabolas cross 0.71 eV up, which is the classical barrier to capture without light. Any error in HSE06's gap passes into these energies. This capture is at the level (−1/−2), 2.48 eV above the valence-band top and 1.71 eV below the conduction-band bottom. That isn't among the levels above, since the state at a charge of −1 misses being stable by 0.30 eV where it comes nearest. In that state, with one unpaired electron and 62% of the atoms' spin on one Te, it has 5 O at 1.96 to 2.11 Å, where Te had 4 O at 1.87 to 2.12 Å, and one O atom has moved 1.1 Å towards the defect's site.", "At a charge of +4 at least one starting structure didn't settle, or moved atoms too far out for this cell, and is left out. Where Zr has a partly filled d or f shell, its levels are less sure, since its starting structures and spins come from semilocal functionals, and a hybrid too can misplace such a shell.", "These further numbers aren't settled. Another state at a charge of +4 isn't counted, since a rearrangement reached the far half of the cell before the hybrid's own relaxation. If it is counted, then by HSE06's own states, at +4, +3, +2, 0, −1 and −2, (+3/0) lies 0.78 eV above the valence-band top, and the uncounted state at a charge of +4 misses being stable by 0.45 eV."], "on DD-RSH-CAM": ["The defect's levels aren't settled, since at a charge of +4 a rearrangement reached the far half of the cell. Started from the same rearrangement, the perfect supercell gains nothing that matters in PBEsol, so the rearrangement is the defect's own, and reaches too far for this cell. The study goes on without counting those runs of the defect, so none of the numbers below is settled.", "Our DFT code then relaxed the perfect cell and seven of the defect's structures in DD-RSH-CAM, on the same lattice. The perfect cell's atoms moved by up to 0.05 Å, which gained 0.74 eV, and the defect's structures were given the same moves beforehand. The valence-band top and the gap of 4.97 eV are DD-RSH-CAM's by our DFT code for the crystal's own cell, whose atoms were relaxed likewise, but on a k-mesh and with its symmetry kept. That widened the gap by 0.08 eV. DD-RSH-CAM's share of exact exchange falls from 100% at short range to 20% at long range, which is the inverse of the crystal's electronic permittivity, and is half way between at 0.4 Å.", "At each structure's end our DFT code searched for a lower electronic state, with the net spin free. The atoms were held in that search, so it can miss a state that is lower only once they have moved. For the states that count it found none more than 0.03 eV lower.", "As the Fermi level rises through the gap, the defect's charge goes from +4 to +3, then 0, then −2. (+4/+3) lies 0.99 eV above the valence-band top and 3.98 eV below the conduction-band bottom. (+3/0) isn't settled: at a charge of +1, its electron might trap itself in so polar a crystal, and no distortion that would trap it was calculated. The charge of 0 may not be stable at all, since the state at a charge of +1 may lie lower. (0/−2) lies 3.18 eV above the valence-band top and 1.79 eV below the conduction-band bottom. It takes more than one electron at once (negative U), and there the charge −1 lies 0.40 eV higher.", "Counting from the valence-band top, the study from r²SCAN's energies, in HSE06's gap of 4.2 eV, has (+3/0) unsettled at 0.79 eV; (0/−2) at 2.88 eV. That puts (0/−2) 1.29 eV below HSE06's conduction-band bottom.", "At a charge of 0, it has 4 O at 1.91 to 2.06 Å, where Te had 4 O at 1.85 to 2.10 Å. At a charge of −2, it has 6 O at 1.99 to 2.28 Å, where Te had 4 O at 1.85 to 2.10 Å, and one O atom has moved 1.5 Å towards the defect's site. At a charge of +3, with one unpaired electron and 97% of the atoms' spin on two O, it has 8 O at 2.05 to 2.51 Å, where Te had 4 O at 1.85 to 2.10 Å, and lies 0.9 Å off the site, and 2 O atoms have moved 0.8 Å towards the defect's site, and two O have formed a bond of 1.27 Å. At a charge of +4, with two unpaired electrons and 65% of the atoms' spin on two O and one Te, it has 8 O at 2.05 to 2.48 Å, where Te had 4 O at 1.85 to 2.10 Å, and lies 0.9 Å off the site, and 2 O atoms have moved 0.8 Å towards the defect's site, and two O have formed a bond of 1.27 Å.", "The defect's own relaxation in DD-RSH-CAM gained 0.37 eV at +4, 0.11 eV at +3, 0.13 eV at +2, 0.02 eV at 0, 0.12 eV at −1 and 0.16 eV at −2.", "At a charge of −2 the defect can capture a hole from the valence-band top, which frees 2.78 eV. Its luminescence isn't settled, since its levels aren't, so these numbers are only for information. The atoms then move, by 5.7 amu^½ Å in mass-weighted distance, and give 0.93 eV to phonons, so the emission peaks at 1.85 eV. Of that relaxation, 0.18 eV is the correction for the cell's size, mostly for the ions' polarisation beyond it. The motion and its forces are only those within the cell. By the forces that set off that motion, the phonons' mean energy is 51 meV, and so the Huang–Rhys factor is 18. That makes the band 0.51 eV wide at half its height in the cold, and 0.59 eV at 300 K. The two states' parabolas cross 0.93 eV up, which is the classical barrier to capture without light. Any error in DD-RSH-CAM's gap passes into these energies. This capture is at the level (−1/−2), 2.78 eV above the valence-band top and 2.19 eV below the conduction-band bottom. That isn't among the levels above, since the state at a charge of −1 misses being stable by 0.40 eV where it comes nearest. In that state, with one unpaired electron and 63% of the atoms' spin on one Te, it has 5 O at 1.95 to 2.10 Å, where Te had 4 O at 1.85 to 2.10 Å, and one O atom has moved 1.2 Å towards the defect's site.", "At a charge of +4 at least one starting structure didn't settle, or moved atoms too far out for this cell, and is left out. Where Zr has a partly filled d or f shell, its levels are less sure, since its starting structures and spins come from semilocal functionals, and a hybrid too can misplace such a shell.", "These further numbers aren't settled. Another state at a charge of +4 isn't counted, since a rearrangement reached the far half of the cell before the hybrid's own relaxation. If it is counted, then by DD-RSH-CAM's own states, at +4, +3, +2, 0, −1 and −2, (+3/0) lies 1.23 eV above the valence-band top, and the uncounted state at a charge of +4 misses being stable by 0.53 eV."]}, "run_times": ["HSE06 single point, with a search for lower states, in our DFT code, 2 runs (48 atoms): 151 to 602 s each on 8 vCPUs (AMD EPYC, Intel Xeon).", "HSE06 relaxation, with a search for lower states, in our DFT code, 9 runs (48 atoms): 140 to 1,038 s each on 8 vCPUs (AMD EPYC, Intel Xeon).", "HSE06 band edges of the host in our DFT code (12 atoms): 13 s on 16 vCPUs (AMD EPYC).", "HSE06 relaxation of the host's own cell in our DFT code (12 atoms): 64 s on 8 vCPUs (Intel Xeon).", "HSE06 band edges of the host in our DFT code (12 atoms): 73 s on 8 vCPUs (Intel Xeon).", "DD-RSH-CAM single point, with a search for lower states, in our DFT code, 2 runs (48 atoms): 201 to 288 s each on 8 vCPUs (AMD EPYC, Intel Xeon).", "DD-RSH-CAM relaxation, with a search for lower states, in our DFT code, 9 runs (48 atoms): 189 to 4,809 s each on 8 vCPUs (AMD EPYC, Intel Xeon).", "DD-RSH-CAM band edges of the host in our DFT code (12 atoms): 32 s on 16 vCPUs (AMD EPYC).", "DD-RSH-CAM relaxation of the host's own cell in our DFT code (12 atoms): 380 s on 8 vCPUs (Intel Xeon).", "DD-RSH-CAM band edges of the host in our DFT code (12 atoms): 66 s on 8 vCPUs (AMD EPYC)."]}